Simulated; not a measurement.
{"material": "amorphous Si₈₂H₁₈ at 2.341 g/cm³", "family": "covalent amorphous films", "design": {"base": "Si", "second": "H", "second_percent": 18, "third": null, "third_percent": 0, "fourth": null, "fourth_percent": 0, "packing": 104}, "nominal_atomic_percent": {"H": 18.0, "Si": 82.0}, "method": "One cell of this glass, which learned potentials quenched from the melt and DFT then relaxed. One cell's values scatter about the glass's. Springs hindered gas molecules from forming while it was hot, and where there is Si they also hinder any O from bonding to C or H. The density is an input. So fast a quench leaves far more dangling bonds than a real film has, and the composition may really crystallise or unmix. VASP then calculated the cells in r²SCAN+rVV10 at one k-point, without spin. A cell counts as relaxed if no force is over 0.15 eV/Å. A learned potential proposes how the ions follow a strain or a field, and directions in which it slides are pinned. That can leave one cell's modulus a fifth too high. The moduli are Voigt's averages, an upper bound. Neighbours are counted within 0.4 Å of the sum of their covalent radii but not across four-membered rings, and their means are over the atoms other than hydrogen. The mean bond length averages each kind of bond's median, and leaves out bonds to hydrogen. The formation energy is from the elements' crystals and molecules, whose runs had their own cutoff and k-meshes, with no correction. The electrons' responses are plain r²SCAN's. The spectrum is of independent electrons on a finer mesh, with the empty bands raised by HSE06's shift. The index is at 633 nm, from ε∞ in a finite field, with that spectrum's dispersion. A defect's absorption can pull a cell's index below √ε∞.", "check_against_measurements": {"summary": "Against measurements on deposited films, at their measured densities, this method's mean error, and its root-mean-square error in a change, were: Young's modulus 15% high and 31% (9 cases, and 4 with no value); index 31% high and 76% (10 cases, and 7 with no value); dielectric constant κ 4% low and 23% (13 cases, and 1 with no value). Over amorphous materials of all sorts, they were 1% high and 2% for 50 bond lengths, and 1% high and 13% for 53 coordination numbers. The index did no better than predicting no change. No formation energy or thermal conductivity was compared.", "properties": {"Young's modulus": {"bar": "missed, with an error in a change of 31%, against a bar of 22% and 143% for predicting no change", "least_change_taken_as_resolved": "37%"}, "dielectric constant κ": {"bar": "missed, with an error in a change of 23%, against a bar of 15% and 40% for predicting no change", "least_change_taken_as_resolved": "27%"}, "mean bond length": {"bar": "missed, with an error in a change of 2.7% among films, against a bar of 2% and 22% for predicting no change", "least_change_taken_as_resolved": "4%"}, "mean coordination number": {"bar": "missed, with an error in a change of 13% (15% among films), against a bar of 10% and 69% for predicting no change", "least_change_taken_as_resolved": "17%"}}, "failed": {"refractive index": "an error in a change of 76%, against a bar of 3.5% and 18% for predicting no change"}}, "atoms_in_the_cell": {"H": 20, "Si": 91}, "density_g_per_cm3": 2.341, "youngs_modulus_gpa": 102.62, "mean_coordination": 4.022, "mean_bond_length_angstrom": 2.321, "formation_energy_ev_per_atom": 0.262, "pressure_gpa": 5.371, "bulk_modulus_gpa": 74.43, "shear_modulus_gpa": 40.395, "failures": [], "structure_from_the_learned_potential": {"cubic_cell_side_angstrom": 12.225, "positions_angstrom": {"H": [[3.34, 5.818, 7.574], [4.742, 7.165, 6.647], [1.589, 10.256, 7.622], [3.119, 11.869, 3.791], [1.896, 4.063, 1.714], [6.874, 10.592, 8.901], [3.293, 0.062, 7.541], [3.96, 6.077, 4.828], [9.493, 11.786, 6.13], [3.028, 1.319, 5.501], [1.973, 11.798, 9.749], [3.698, 9.74, 6.589], [5.289, 11.82, 9.912], [4.963, 0.23, 6.153], [0.985, 7.937, 4.155], [3.688, 10.198, 9.577], [5.162, 9.352, 7.869], [4.476, 5.133, 8.975], [5.857, 9.683, 10.62], [4.723, 3.287, 7.405]], "Si": [[7.12, 6.369, 0.487], [8.674, 11.139, 10.688], [9.17, 5.358, 1.03], [12.089, 9.945, 1.113], [11.717, 3.065, 0.974], [11.214, 6.423, 0.299], [0.833, 5.563, 11.385], [6.785, 7.802, 3.627], [5.65, 3.945, 6.433], [11.34, 11.59, 8.363], [0.282, 0.289, 6.606], [8.002, 8.49, 0.247], [0.39, 1.111, 1.727], [2.442, 1.057, 6.843], [9.805, 12.005, 0.22], [5.197, 4.389, 10.045], [1.0, 8.637, 10.077], [0.394, 2.292, 9.499], [2.698, 0.868, 1.498], [2.01, 9.511, 2.011], [6.384, 1.362, 12.154], [9.642, 3.383, 0.004], [7.486, 4.404, 9.282], [10.218, 10.954, 2.197], [5.681, 2.76, 4.449], [5.639, 3.15, 1.177], [5.536, 11.589, 0.837], [5.844, 6.091, 2.454], [2.914, 2.359, 11.928], [3.985, 2.356, 9.879], [2.308, 2.846, 8.319], [9.476, 5.975, 4.902], [5.138, 9.405, 3.756], [10.017, 3.157, 6.664], [11.625, 4.351, 2.873], [10.682, 6.021, 8.847], [7.603, 7.093, 5.619], [2.093, 7.173, 2.293], [3.676, 5.887, 3.377], [6.85, 4.081, 2.937], [9.638, 4.167, 10.07], [10.422, 2.412, 8.828], [8.285, 8.867, 6.928], [10.458, 7.657, 3.591], [3.012, 9.621, 10.766], [6.386, 12.069, 6.371], [8.514, 1.567, 0.819], [11.169, 9.264, 5.094], [3.319, 9.143, 5.291], [4.175, 2.209, 2.75], [5.894, 6.251, 6.891], [8.992, 1.813, 3.149], [9.298, 0.34, 8.954], [2.211, 10.701, 3.994], [4.079, 4.353, 0.001], [0.905, 3.321, 11.45], [11.502, 8.532, 11.631], [2.604, 3.841, 3.012], [0.591, 0.073, 10.018], [5.835, 0.979, 9.88], [12.083, 6.548, 2.401], [2.739, 6.255, 0.258], [6.218, 11.433, 3.08], [10.896, 5.371, 6.622], [0.108, 11.204, 4.71], [6.443, 10.045, 7.593], [9.254, 10.427, 5.568], [0.322, 9.661, 8.155], [0.891, 5.318, 5.867], [7.108, 0.925, 4.39], [11.895, 7.94, 6.821], [6.747, 10.252, 11.664], [4.458, 9.173, 1.53], [12.099, 11.955, 12.181], [2.058, 5.121, 7.821], [8.351, 10.573, 3.456], [0.819, 3.503, 4.476], [11.527, 1.938, 5.341], [0.755, 6.425, 9.289], [11.112, 0.583, 3.409], [7.704, 3.253, 7.257], [9.105, 7.751, 8.796], [7.044, 6.65, 8.906], [9.465, 8.984, 10.709], [1.54, 7.568, 5.494], [5.842, 6.553, 10.853], [3.244, 11.036, 0.488], [8.645, 8.53, 2.453], [9.229, 4.307, 3.241], [7.294, 1.12, 8.047], [4.189, 7.897, 11.772]]}}, "structure_relaxed_by_dft": {"cubic_cell_side_angstrom": 12.225, "positions_angstrom": {"H": [[3.355, 5.863, 7.638], [4.705, 7.133, 6.656], [1.619, 10.333, 7.644], [3.105, 11.764, 3.661], [1.896, 3.939, 1.761], [6.871, 10.649, 8.911], [3.312, 0.084, 7.57], [3.952, 5.94, 4.864], [9.477, 11.79, 6.086], [3.0, 1.329, 5.502], [1.996, 11.865, 9.728], [3.757, 9.699, 6.571], [5.311, 11.893, 9.969], [4.913, 0.232, 6.123], [0.98, 7.949, 4.151], [3.684, 10.145, 9.441], [5.151, 9.351, 7.925], [4.528, 5.089, 8.928], [5.845, 9.698, 10.627], [4.734, 3.266, 7.399]], "Si": [[7.064, 6.384, 0.502], [8.689, 11.14, 10.692], [9.148, 5.455, 1.068], [12.121, 9.979, 1.126], [11.777, 3.099, 1.003], [11.168, 6.452, 0.289], [0.782, 5.581, 11.374], [6.738, 7.742, 3.623], [5.641, 3.921, 6.403], [11.339, 11.572, 8.387], [0.279, 0.29, 6.634], [7.983, 8.509, 0.257], [0.393, 1.121, 1.739], [2.443, 1.067, 6.862], [9.833, 12.065, 0.193], [5.237, 4.415, 10.062], [1.01, 8.711, 10.118], [0.37, 2.322, 9.494], [2.677, 0.806, 1.456], [1.909, 9.258, 2.103], [6.547, 1.527, 12.069], [9.709, 3.49, 0.048], [7.484, 4.392, 9.275], [10.242, 11.025, 2.196], [5.681, 2.689, 4.437], [5.632, 3.162, 1.175], [5.711, 11.827, 0.751], [5.806, 6.005, 2.477], [2.876, 2.346, 11.932], [3.95, 2.4, 9.901], [2.291, 2.889, 8.308], [9.458, 5.991, 4.932], [5.122, 9.369, 3.629], [9.996, 3.183, 6.67], [11.59, 4.293, 2.946], [10.683, 6.029, 8.842], [7.579, 7.108, 5.633], [1.986, 6.969, 2.35], [3.651, 5.768, 3.409], [6.868, 4.012, 2.938], [9.64, 4.191, 10.088], [10.387, 2.405, 8.838], [8.257, 8.894, 6.933], [10.445, 7.66, 3.618], [3.064, 9.693, 10.72], [6.329, 12.056, 6.352], [8.615, 1.662, 0.85], [11.156, 9.265, 5.12], [3.369, 9.112, 5.266], [4.195, 2.102, 2.708], [5.871, 6.229, 6.886], [8.987, 1.847, 3.237], [9.29, 0.319, 8.942], [2.194, 10.616, 3.969], [4.059, 4.321, 12.216], [0.897, 3.348, 11.438], [11.499, 8.564, 11.661], [2.617, 3.706, 3.057], [0.603, 0.107, 10.014], [5.855, 1.058, 9.858], [11.995, 6.458, 2.418], [2.702, 6.22, 0.248], [6.235, 11.402, 3.003], [10.913, 5.385, 6.625], [0.148, 11.174, 4.756], [6.415, 10.067, 7.622], [9.227, 10.42, 5.539], [0.364, 9.687, 8.163], [0.918, 5.334, 5.882], [7.091, 0.839, 4.368], [11.958, 7.961, 6.848], [6.751, 10.282, 11.663], [4.159, 9.233, 1.484], [12.131, 11.977, 12.174], [2.06, 5.172, 7.861], [8.368, 10.516, 3.392], [0.84, 3.486, 4.524], [11.524, 1.937, 5.377], [0.742, 6.491, 9.301], [11.187, 0.574, 3.455], [7.707, 3.247, 7.238], [9.099, 7.759, 8.792], [7.044, 6.644, 8.885], [9.464, 8.98, 10.718], [1.561, 7.56, 5.469], [5.827, 6.6, 10.843], [3.544, 11.169, 0.347], [8.603, 8.442, 2.477], [9.255, 4.341, 3.256], [7.291, 1.112, 8.007], [4.124, 7.9, 11.764]]}}, "run_times": ["melt and quenches on learned NEPs in LAMMPS, and an anneal on PET-MAD-S 1.6, 6 runs (111 to 112 atoms): 2,718 to 5,247 s each on 4 vCPUs (AMD EPYC, Intel Xeon).", "r²SCAN+rVV10 relaxation in VASP, 6 runs (111 to 112 atoms): 249 to 949 s each on 16 vCPUs (AMD EPYC).", "r²SCAN response to a field in VASP, with no result, 3 runs: 35 to 54 s each on 16 vCPUs (AMD EPYC).", "r²SCAN+rVV10 elastic constants in VASP, 6 runs (111 to 112 atoms): 402 to 970 s each on 16 vCPUs (AMD EPYC, Intel Xeon).", "HSE06 levels in VASP, 4 runs (111 to 112 atoms): 66 to 146 s each on 16 vCPUs (AMD EPYC, Intel Xeon).", "r²SCAN optical spectrum in VASP, 4 runs (111 to 112 atoms): 218 to 480 s each on 16 vCPUs (AMD EPYC, Intel Xeon).", "r²SCAN response to a field in VASP (112 atoms): 1,764 s on 16 vCPUs (AMD EPYC).", "r²SCAN+rVV10 force constants in VASP (112 atoms): 464 s on 16 vCPUs (Intel Xeon)."]}